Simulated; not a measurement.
{"formula": "MgGa2S4", "space_group": "I-4", "property": "elastic stiffness", "method": {"name": "r²SCAN, from the stresses under strains of about 1% with the atoms relaxed, at 0 K", "program": "dft", "known_error": "In our tests of r²SCAN on semiconductors and insulators without moments, the bulk modulus was typically 6% from the measured one (167 crystals), and the shear modulus 4%, mostly too high (57)."}, "notes": ["The constants are the independent ones, in Voigt's notation, with x along a and y in the plane of a and b.", "The first three moduli are a polycrystal's, as Hill's means of Reuss's and Voigt's bounds, and they give the sound speeds and the Debye temperature. The hydrostatic bulk modulus is a single crystal's, in the limit of zero pressure. The minimum conductivity is Cahill's estimate of what vibrations alone would carry in the same solid fully disordered, at high temperature, and isn't the crystal's.", "An elastically stable crystal can still have unstable vibrations.", "The remaining notes are on the crystal's structure and ground state.", "The gap in r²SCAN is typically 20 to 30% too narrow, by our tests."], "structure": {"cell": {"a": 5.519, "c": 10.216}, "sites": [["Mg", "2a", 0, 0, 0], ["Ga", "2b", 0, 0, 0.5], ["Ga", "2c", 0, 0.5, 0.25], ["S", "8g", 0.2345, 0.239, 0.3682]], "relaxed_in": "r²SCAN", "starting_structure": "a calculated one from the Alexandria database"}, "values": {"bulk_modulus_GPa": 44.0, "shear_modulus_GPa": 24.0, "young_modulus_GPa": 61.0, "poisson_ratio": 0.27, "elastically_stable": true, "elastic_constants_GPa": {"C11": 63.5, "C12": 28.4, "C13": 37.7, "C33": 62.8, "C44": 37.3, "C66": 30.7, "C16": -2.7}, "density_g_per_cm3": 3.12, "hydrostatic_bulk_modulus_GPa": 43.9, "bulk_modulus_bounds_GPa": [43.9, 44.2], "shear_modulus_bounds_GPa": [21.3, 26.8], "universal_anisotropy_index": 1.3, "bulk_over_shear_modulus": 1.83, "young_moduli_along_x_y_z_GPa": [39.7, 39.7, 31.9], "linear_compressibilities_along_x_y_z_per_TPa": [8.57, 8.57, 5.63], "longitudinal_sound_speed_km_per_s": 4.94, "transverse_sound_speed_km_per_s": 2.78, "mean_sound_speed_km_per_s": 3.09, "debye_temperature_K": 327, "minimum_lattice_thermal_conductivity_W_per_m_K": 0.74}, "ground_state": {"method": "r²SCAN", "program": "dft", "energy_above_hull_meV_per_atom": 6, "magnetic_order": "none"}, "notes_on_the_results": {"notes": ["The remaining notes are on the crystal's structure and ground state.", "The crystal lies 6 meV per atom above another structure of this formula, one from the Materials Project in space group C2/c."]}, "run_times": {"this_property": ["r²SCAN relaxation in a fixed cell for the elastic constants, 3 runs (7 atoms, 128 k-points): from 16 s (2 steps) to 34 s (5 steps) on 4 vCPUs (Intel Xeon), summing to 81 s.", "r²SCAN relaxation in a fixed cell for the elastic constants, 2 runs (7 atoms, 128 k-points, 5 steps): 12 to 29 s each on 16 vCPUs (Intel Xeon).", "Together these used 16 vCPU-minutes."]}}